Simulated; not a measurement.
{"formula": "TlMnPdCl6", "space_group": "P1", "property": "orbital make-up of the electronic states", "method": {"name": "r²SCAN+U+rVV10 (U = 1.7 eV on Mn), with Löwdin's projections of the states", "program": "our DFT code", "known_error": "In our tests on eleven compounds of Cr to Ni, VASP's U, which acts on other orbitals than our DFT code's, gave the d states 1 to 9 points more of the valence edge, in one made the lowest empty state another band's, and moved the d states' centre up by up to 0.4 eV and the anion's p down by up to 0.6 in the five where those were compared, while another choice of orbitals often changes a share by 10 to 60% of itself."}, "notes": ["Our DFT code projects the states on free atoms' orbitals, made orthogonal by Löwdin's method, and our own script averages over energy, so counts and shares are approximate.", "A shell's centre is the mean energy of the middle 80% of its filled states, over all its element's atoms, and its marks are the means around their 10% and 90% points. Its count includes its share of the bonds, so a formally empty shell has one too.", "Energies are from the valence-band top, and states are counted down to −12 eV, or −17 for Tl 6s, Tl 6p and Cl 3p. A shell may have gaps between its marks, so its centre is a mean and needn't be a level. Weight in a distant band can pull a mark far out, and the centre too.", "The U lowers the filled states of the shell that it acts on and raises the empty ones, so these figures depend on its size.", "The shares of the highest filled and the lowest empty state are means over any states that are degenerate with them. Those within 0.3 eV can differ, since a flatter band nearby can outweigh that state.", "The rest of the states lies in shells that aren't named, such as most elements' outer s, or in no orbital, as between the atoms. Most metals' empty p shells aren't projected on, so their neighbours' counts and shares take in part of that weight.", "These states are calculated without spin–orbit coupling, which would split Tl 6p.", "The remaining notes are on the crystal's structure and ground state.", "In our tests on five chlorides and bromides, the gap in r²SCAN with a U was up to 1.5 eV too narrow.", "r²SCAN+U+rVV10 can choose the wrong magnetic order, or give one to a crystal that really has none."], "caution": "The crystal's structure or ground state is in some doubt; see the notes after the results.", "values": {"filled_shells": {"Tl 6s": {"electrons_per_atom": 2.0, "centre_eV": -3.31, "lower_mark_eV": -5.1, "upper_mark_eV": -0.7}, "Tl 6p": {"electrons_per_atom": 0.7, "centre_eV": null, "lower_mark_eV": null, "upper_mark_eV": -0.9}, "Mn 3d": {"electrons_per_atom": 5.1, "centre_eV": -4.1, "lower_mark_eV": -5.3, "upper_mark_eV": -1.8}, "Pd 4d": {"electrons_per_atom": 8.8, "centre_eV": -1.7, "lower_mark_eV": -4.7, "upper_mark_eV": -0.2}, "Cl 3p": {"electrons_per_atom": 5.4, "centre_eV": -2.68, "lower_mark_eV": -4.9, "upper_mark_eV": -0.8}}, "shares_within_0.3_eV_of_the_valence_band_top_percent": {"Pd 4d": 52, "Cl 3p": 40, "Tl 6s": 3, "Mn 3d": 2, "Tl 6p": 1, "the rest": 4}, "shares_within_0.3_eV_of_the_conduction_band_bottom_percent": {"Cl 3p": 58, "Mn 3d": 36, "Pd 4d": 2, "Tl 6p": 1, "Tl 6s": 1, "the rest": 3}, "shares_of_the_highest_filled_state_percent": {"Cl 3p": 50, "Pd 4d": 39, "Tl 6s": 6, "Mn 3d": 3, "Tl 6p": 1, "the rest": 2}, "shares_of_the_lowest_empty_state_percent": {"Cl 3p": 53, "Mn 3d": 35, "Pd 4d": 5, "Tl 6p": 2, "Tl 6s": 1, "the rest": 4}, "other_spins_edge_below_the_valence_band_top_eV": 0.11, "other_spins_edge_above_the_conduction_band_bottom_eV": 1.2, "top_and_bottom_have_opposite_spins": false}, "structure": {"cell": {"a": 5.847, "b": 6.401, "c": 7.379, "alpha": 85.34, "beta": 63.08, "gamma": 79.05}, "sites": [["Tl", "1a", 0, 0, 0], ["Mn", "1a", 0.6917, 0.5746, 0.5705], ["Pd", "1a", 0.3181, 0.3269, 0.4435], ["Cl", "1a", -0.082, 0.2243, 0.6234], ["Cl", "1a", 0.2729, 0.4854, 0.7355], ["Cl", "1a", 0.3929, 0.1618, 0.1553], ["Cl", "1a", 0.6056, 0.7462, 0.8515], ["Cl", "1a", 0.7039, 0.4596, 0.2711], ["Cl", "1a", 1.0054, 0.76, 0.3768]], "relaxed_in": "r²SCAN+U+rVV10 (U = 1.7 eV on Mn)", "starting_structure": "a calculated one from the Alexandria database"}, "ground_state": {"method": "r²SCAN+U+rVV10", "program": "our DFT code", "energy_above_hull_meV_per_atom": 125, "magnetic_order": "ferromagnetic", "kind_of_order_is_decided_in_this_method": false}, "notes_on_the_results": {"notes": ["Part of Tl 6p lies far down, among the s bands, which pull its lower mark down to −15.1 eV, and can pull its centre too, which comes out at −5.35 eV, so neither is given as a value.", "The remaining notes are on the crystal's structure and ground state.", "The crystal's relaxation moved far from the starting structure.", "The magnetic order is undecided, since the lowest states are too close to rank with confidence.", "The gap depends on the order: in r²SCAN+U+rVV10 and on the same k-points, another state, with opposed spins and no net moment, has a gap that is 0.08 eV wider.", "The electrons with a U may settle in several states, and this is the lowest that a search found in this cell."]}, "run_times": {"this_property": ["Our DFT code, r²SCAN+U+rVV10 single point with density of states (9 atoms, 150 k-points, 891-point k-mesh for the density of states, spin-polarised): 2.7 min on 16 vCPUs (Intel Xeon)."]}}